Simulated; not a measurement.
{"formula": "CaPaCl6", "space_group": "C2/m", "property": "band gap", "method": {"name": "HSE06, without phonons or spin–orbit coupling", "program": "dft", "known_error": "We have no test on such magnets, and in our tests on four magnetic dioxides of actinides HSE06 missed the measured gap by 0.3 eV on average."}, "notes": ["The least direct gap is taken within one spin.", "Spin–orbit coupling, which is left out, splits a partly filled f shell, and may change this gap markedly.", "Coordinates of k are in the reciprocal axes of the conventional cell.", "The remaining notes are on the crystal's structure and ground state.", "Few compounds of Pa have been made, so a missing competing phase is likelier than usual.", "A partly filled 5f shell has several states in r²SCAN, and a calculation can end in one that is up to 0.1 eV per atom above the lowest, with another gap and another ranking of the magnetic orders.", "r²SCAN puts the filled 5f levels of protactinium too high and the empty ones too low, so the real gap may be much wider than r²SCAN's, as it was by 1.5 to 2 eV in our tests of three dioxides.", "r²SCAN+rVV10 can choose the wrong magnetic order, or give one to a crystal that really has none."], "caution": "The crystal's structure or ground state is in some doubt; see the notes after the results.", "structure": {"cell": {"a": 6.723, "b": 10.93, "c": 6.712, "beta": 105.83}, "sites": [["Ca", "2a", 0, 0, 0], ["Pa", "2d", 0, 0.5, 0.5], ["Cl", "4i", 0.2475, 0, 0.7399], ["Cl", "8j", 0.2395, 0.3368, 0.7474]], "relaxed_in": "r²SCAN+rVV10", "starting_structure": "a calculated one from the Open Quantum Materials Database"}, "values": {"band_gap_eV": 3.27, "gap_type": "indirect, but nearly direct", "valence_top_at": "Γ", "conduction_bottom_at": "zone-boundary point k = (0, 1, 0.5)", "least_direct_gap_eV": 3.29, "least_direct_gap_at": "zone-boundary point k = (0, 1, 0.5)", "band_gap_with_spin_orbit_eV": null}, "ground_state": {"method": "r²SCAN+rVV10", "program": "dft", "energy_above_hull_meV_per_atom": 39, "band_gap_eV": 1.18, "band_gap_with_spin_orbit_eV": 1.01, "magnetic_order": "ferromagnetic", "kind_of_order_is_decided_in_this_method": false}, "notes_on_the_results": {"notes": ["Both edges belong to the majority spin.", "HSE06 with spin–orbit coupling isn't set up here for magnets. The change that the coupling makes in r²SCAN+rVV10 would leave a gap of 3.10 eV, but what it does to this partly filled shell there needn't hold in HSE06.", "The remaining notes are on the crystal's structure and ground state.", "Another structure of this formula, one from Alexandria in space group R-3, lies 16 meV per atom below the crystal.", "The ground state's moments on protactinium are the spins alone, without the orbital moments that spin–orbit coupling brings. The real moments on protactinium, and their order, may be quite different, or they may vanish.", "The magnetic order is undecided, since the lowest states are too close to rank with confidence.", "The gap depends on the order: in r²SCAN+rVV10 and on the same k-points, another state, with opposed spins and no net moment, has a gap that is 0.07 eV wider."]}, "run_times": {"this_property": ["HSE06 single point with band energies, 2 runs (8 atoms, 30 k-points, bands at 5 k-points, spin-polarised): 1.8 to 2.6 min each on 16 vCPUs.", "PBEsol+U single point, 2 runs (8 atoms, 18 k-points, spin-polarised): 13 to 16 s each on 4 vCPUs (Intel Xeon).", "PBEsol+U search for the lowest filling of the orbitals (8 atoms, 18 k-points, spin-polarised, light settings): 38 s on 4 vCPUs (Intel Xeon).", "Together these used 75 vCPU-minutes."]}}